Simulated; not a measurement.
{"formula": "CsRbCa2Bi2", "space_group": "P4mm", "property": "phonon spectrum", "method": {"name": "harmonic phonons by finite displacements in r²SCAN+rVV10", "program": "The DFT code for the forces and phonopy 4.13 for the interpolation, with our own scripts for the force constants and sums", "known_error": "In our tests of r²SCAN on insulators without moments, the highest optical frequency at Γ, without any longitudinal shift, was typically 1.3% from the measured one (91 crystals) and the entropy at 298 K 1.2% (62), with nine in ten within about 6 and 4%, but one soft polar mode was 30% too low."}, "notes": ["The force constants are from frozen waves at 7 distinct wavevectors, on a superlattice that is at least 15 Å across.", "The LO–TO splitting is from Born charges and ε∞ found by perturbation theory with r²SCAN.", "The sums over the modes are given whether or not the crystal survives to each temperature, and leave out anharmonicity and thermal expansion.", "An instability between the calculated wavevectors could be missed, as could a weak one to a uniform strain.", "The Debye temperature is that of a Debye spectrum with the same mean frequency, and can lie far from the usual one, which rests on the sound waves.", "The dispersion's lines are in the reciprocal axes of the conventional cell, and run from Γ up to the wave that doubles the primitive cell. A point with * is interpolated, which is least sure for the lowest branches, and can make a real mode imaginary. At ζ = 0 the longitudinal modes have their shift for that direction.", "The vibrations are calculated without spin–orbit coupling, which can shift them with such heavy atoms.", "The remaining notes are on the crystal's structure and ground state.", "Without spin–orbit coupling, the gap in r²SCAN+rVV10 of a compound of Pb, Bi or Po can be far wider than the real one, as it is in PbTe and Bi₂Te₃.", "With spin–orbit coupling a gap in r²SCAN+rVV10 is usually too narrow, so it needn't be nearer the real one than the gap without."], "structure": {"cell": {"a": 5.454, "c": 8.739}, "sites": [["Cs", "1a", 0, 0, 0], ["Rb", "1b", 0.5, 0.5, 0.2725], ["Ca", "2c", 0.5, 0, 0.6345], ["Bi", "1a", 0, 0, 0.4396], ["Bi", "1b", 0.5, 0.5, 0.8306]], "relaxed_in": "r²SCAN+rVV10", "starting_structure": "a calculated one from the Open Quantum Materials Database"}, "values": {"has_imaginary_modes": false, "highest_frequency_cm-1": 220, "optical_frequencies_at_gamma_cm-1": [44, 44, 48, 48, 62, 62, 66, 67, 73, 129, 153, 153, 171, 190, 190], "frequencies_at_zone_boundary_cm-1": {"Z": [14, 14, 37, 37, 42, 50, 53, 53, 62, 62, 66, 86, 129, 153, 153, 174, 190, 190], "M": [34, 34, 52, 52, 52, 56, 59, 59, 62, 66, 78, 78, 133, 134, 149, 149, 219, 220], "R": [36, 39, 41, 43, 44, 45, 50, 53, 65, 68, 78, 78, 148, 148, 174, 174, 184, 186], "A": [39, 39, 43, 46, 48, 48, 59, 59, 72, 73, 78, 78, 133, 134, 149, 149, 215, 216], "X": [41, 41, 42, 45, 48, 49, 49, 53, 65, 65, 73, 75, 148, 148, 174, 174, 183, 186]}, "dispersion_cm-1": {"(ζ, 0, 0)": {"ζ = 0": [0, 0, 0, 44, 47, 48, 53, 62, 62, 66, 67, 73, 129, 153, 171, 173, 190, 190], "ζ = 1/8*": [9, 14, 21, 45, 47, 48, 52, 61, 63, 66, 68, 73, 130, 155, 168, 174, 189, 191], "ζ = 1/4*": [21, 26, 37, 45, 47, 48, 51, 59, 64, 67, 69, 74, 134, 160, 162, 176, 186, 191], "ζ = 3/8*": [33, 36, 45, 45, 47, 47, 50, 56, 63, 67, 72, 75, 141, 155, 166, 180, 181, 189], "ζ = 1/2": [41, 41, 42, 45, 48, 49, 49, 53, 65, 65, 73, 75, 148, 148, 174, 174, 183, 186]}, "(ζ, ζ, 0)": {"ζ = 0": [0, 0, 0, 44, 47, 48, 53, 62, 62, 66, 67, 73, 129, 153, 171, 173, 190, 190], "ζ = 1/8*": [13, 19, 28, 43, 46, 49, 53, 62, 64, 66, 68, 74, 131, 151, 166, 179, 183, 195], "ζ = 1/4*": [27, 34, 42, 43, 47, 53, 55, 62, 64, 67, 69, 76, 135, 148, 158, 165, 195, 206], "ζ = 3/8*": [34, 35, 46, 48, 53, 57, 57, 61, 63, 66, 75, 77, 135, 144, 148, 152, 212, 215], "ζ = 1/2": [34, 34, 52, 52, 52, 56, 59, 59, 62, 66, 78, 78, 133, 134, 149, 149, 219, 220]}, "(0, 0, ζ)": {"ζ = 0": [0, 0, 0, 44, 44, 48, 48, 62, 62, 66, 71, 84, 129, 153, 153, 174, 190, 190], "ζ = 1/8*": [5, 5, 12, 43, 43, 49, 49, 62, 62, 66, 69, 85, 129, 153, 153, 174, 190, 190], "ζ = 1/4*": [9, 9, 23, 40, 40, 51, 51, 62, 62, 63, 66, 85, 129, 153, 153, 174, 190, 190], "ζ = 3/8*": [12, 12, 34, 38, 38, 52, 52, 56, 62, 62, 66, 86, 129, 153, 153, 174, 190, 190], "ζ = 1/2": [14, 14, 37, 37, 42, 50, 53, 53, 62, 62, 66, 86, 129, 153, 153, 174, 190, 190]}}, "density_of_states": {"bin_width_cm-1": 20, "percent_of_modes": [1, 13, 30, 23, 1, 0, 5, 11, 7, 7, 4]}, "mean_frequency_cm-1": 91, "mean_frequency_by_element_cm-1": {"Cs": 50, "Rb": 53, "Ca": 160, "Bi": 63}, "debye_temperature_of_the_mean_frequency_K": 175, "widest_gap_cm-1": 43, "branch_groups": [{"branches": 12, "range_cm-1": [0, 86], "kinetic_energy_percent": {"Bi": 47, "Cs": 25, "Rb": 25}}, {"branches": 6, "range_cm-1": [129, 220], "kinetic_energy_percent": {"Ca": 94}}], "zero_point_energy_meV_per_atom": 17.0, "vibrational_free_energy_meV_per_atom": {"50 K": 14, "100 K": 4, "200 K": -31, "298 K": -77, "600 K": -266, "1000 K": -575}, "vibrational_entropy_J_per_K_mol_atoms": {"50 K": 12.5, "100 K": 25.2, "200 K": 40.9, "298 K": 50.5, "600 K": 67.8, "1000 K": 80.5}, "isochoric_heat_capacity_J_per_K_mol_atoms": {"50 K": 15.3, "100 K": 21.0, "200 K": 23.8, "298 K": 24.4, "600 K": 24.8, "1000 K": 24.9}, "isochoric_specific_heat_at_298_K_J_per_g_K": 0.204, "mean_on_site_force_constant_N_per_m": {"Cs": 21, "Rb": 15, "Ca": 64, "Bi": 59}, "rms_displacement_along_one_axis_at_298_K_Å": {"Cs": 0.175, "Rb": 0.199, "Ca": 0.131, "Bi": 0.131}, "rms_displacement_along_one_axis_at_0_K_Å": {"Cs": 0.053, "Rb": 0.064, "Ca": 0.056, "Bi": 0.04}, "rms_displacement_by_axis_at_298_K_Å": {"Cs": {"c": 0.154, "perpendicular to c": 0.185}, "Rb": {"c": 0.173, "perpendicular to c": 0.211}, "Ca": {"c": 0.15, "perpendicular to c": 0.121}, "Bi": {"c": 0.139, "perpendicular to c": 0.127}}}, "ground_state": {"method": "r²SCAN+rVV10", "program": "dft", "energy_above_hull_meV_per_atom": 3, "magnetic_order": "none"}, "notes_on_the_results": {"notes": ["The optical frequencies at Γ are without the shift of the longitudinal modes, which takes none above the highest.", "The zone's boundary is listed only where a wave doubles the cell. The softest mode there has 69% of its kinetic energy on Bi, 15% on Cs and 13% on Ca, and moves the atoms mostly perpendicular to c."]}, "run_times": {"this_property": ["r²SCAN+rVV10 single point, 11 runs (6 atoms, 128 k-points): 14 to 35 s each on 4 vCPUs (Intel Xeon), summing to 5.4 min.", "r²SCAN+rVV10 single point, 34 runs: from 8 s (12 atoms, 64 k-points) to 68 s (24 atoms, 32 k-points) on 16 vCPUs, summing to 15 min.", "r²SCAN DFPT permittivity and Born charges with their ground state (6 atoms, 75 k-points, further k-points of its own for the field's response): 59 s on 4 vCPUs (Intel Xeon).", "phonopy, phonon spectrum and thermal properties from given force constants (6 atoms): 2 s on 4 vCPUs (AMD EPYC).", "phonopy, phonon density of states from given force constants (6 atoms): 2 s on 4 vCPUs (AMD EPYC).", "phonopy, phonon dispersion from given force constants (6 atoms): 2 s on 4 vCPUs (AMD EPYC).", "Together these used 4.4 vCPU-hours."]}}